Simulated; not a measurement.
{"formula": "CuNiSe4", "space_group": "C2/m", "property": "electric field gradients and quadrupole couplings", "method": {"name": "r²SCAN", "program": "our DFT code", "known_error": "In our tests on 74 crystals, 83 quadrupole couplings of various elements lay typically 10% from the measured ones, and within 25% four times in five, though small ones can be far off."}, "notes": ["The gradients are for atoms at rest. Vzz is the tensor's principal value of largest size. A coupling is the size of eQVzz/h, for the isotope's tabulated quadrupole moment Q (Stone, IAEA, INDC(NDS)-0833, 2021). A site's number counts its element's sites in the structure's order.", "The gradient at Ni is less sure than the known error says. In our repeats of gradients over 0.3 × 10²¹ V/m² that passed our other checks, our DFT code's and VASP's sizes differed by over a quarter at 17 of 48 sites of Ni and 12 of 44 of Ir, against 4% of all others."], "caution": "Some of these results are doubtful; see the notes after them.", "structure": {"cell": {"a": 11.412, "b": 3.605, "c": 6.361, "beta": 121.97}, "sites": [["Cu", "2a", 0, 0, 0], ["Ni", "2d", 0, 0.5, 0.5], ["Se", "4i", 0.1182, 0, 0.4384], ["Se", "4i", 0.3566, 0, 0.0576]], "relaxed_in": "r²SCAN", "starting_structure": "a calculated one from the Alexandria database"}, "values": {"sites": {"Cu": {"Vzz_1e21_V_per_m2": -2.21, "asymmetry": 0.26, "Vzz_axis": "towards a neighbouring Se", "isotope": "63Cu", "quadrupole_coupling_size_MHz": 11.7, "highest_NQR_line_MHz": 5.94}, "Ni": {"Vzz_1e21_V_per_m2": -0.44, "asymmetry": 0.5, "isotope": "61Ni", "quadrupole_coupling_size_MHz": 1.71, "highest_NQR_line_MHz": 0.889}, "Se1": {"Vzz_1e21_V_per_m2": -8.45, "asymmetry": 0.65}, "Se2": {"Vzz_1e21_V_per_m2": -17.3, "asymmetry": 0.88}}}, "ground_state": {"method": "r²SCAN", "program": "our DFT code", "energy_above_hull_meV_per_atom": 66, "magnetic_order": "none"}, "notes_on_the_results": {"notes": ["By Löwdin's projections, Cu's d orbitals hold 9.60 electrons, and dxy + dx²−y² − (dxz + dyz)/2 − dz² is +0.10, with z along the axis of Vzz. These counts move charge from anions to cations, so they compare only between sites with like neighbours, and to about 0.03 electron. A positive imbalance makes Vzz more positive, but uneven p orbitals, which aren't counted, often outweigh it.", "At Ni, Se1 and Se2, a coarser mesh of k-points may change the gradient by up to a quarter, or by 0.04 × 10²¹ V/m² where it is small.", "Where the asymmetry is near 1, Vzz's sign and axis say little.", "The remaining notes are on the crystal's structure and ground state.", "Another structure of this formula, one built by analogy with a form of CuMnSe₄, in space group P2_1/c, lies 65 meV per atom below the crystal."]}, "run_times": {"this_property": ["Our DFT code, r²SCAN single point with electric field gradients, 2 runs (6 atoms): 36 s (1,800 k-points) and 41 s (3,645 k-points) on 16 vCPUs (Intel Xeon).", "Our DFT code, r²SCAN single point (6 atoms, 864 k-points): 69 s on 4 vCPUs (Intel Xeon).", "Together these used 25 vCPU-minutes."]}}